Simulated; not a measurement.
{"formula": "V2SiO5", "space_group": "Fddd", "property": "lattice thermal conductivity", "of": {"temperature_K": 300}, "method": {"name": "the phonons' Boltzmann equation with three-phonon, four-phonon and isotope scattering but none by spins, and wave-like tunnelling between branches, on forces from r²SCAN+U", "program": "The DFT code, phono3py 4.13 and FourPhonon 1.3, with our own scripts for the force constants", "known_error": "In our test of r²SCAN near 300 K on 44 crystals that are bonded in three dimensions, it lay typically 13% above single crystals' measured values and 50% above polycrystals', and one in ten was off by a factor of 2. None of those was a metal or a magnet, or held hydrogen."}, "notes": ["The crystal is taken as perfectly ordered, and any mixing of its elements on one kind of site, as in a solid solution, would usually lower the conductivity, and greatly if their masses differ widely.", "The conductivity is a mean over directions, for the perfect lattice as it is at 0 K, whether or not that survives to this temperature.", "The force constants were fitted to the forces in 86 randomly displaced supercells, with Born charges found by perturbation theory with PBEsol+U, on the crystal as relaxed in that.", "The forces are those of the antiferromagnetic state that was calculated, at 0 K. Heat that the spins carry is left out, and so is their scattering of phonons. That scattering would lower the lattice's part, above all where the spins are disordered. In our test at 300 K, MnF₂, MnO and MnTe, and NiO and Fe₂O₃ with a U, came out at 0.7 to 1.4 times their measured conductivities, but Cr₂O₃ at 3.4 times.", "The strongest bonds set the cubic forces' share, which says little of a loosely held atom.", "The carriers' medians are weighted by the heat that each mode carries, and that of the free path needn't be the product of the other two. These medians follow whichever modes still carry the heat, so more scattering can raise them.", "The carriers' speed along a direction is only its part that way, and the figures that name no direction are of the mean.", "Branches are counted from the lowest at each wavevector.", "The phonons' mesh has 420 wavevectors, and a listed mode's share of the heat is that of all its equivalent wavevectors together. The modes nearest Γ also stand for the longer waves that the mesh misses, so their shares, and those of the lowest frequencies, depend on the mesh.", "Tunnelling between branches is in the conductivity, and is left out of the shares of the heat and of the medians. Tunnelling isn't calculated again for any figure in grains, with one isotope or without four-phonon scattering.", "The grains' walls are taken to scatter every phonon.", "The heat capacity and the diffusivity too are the vibrations' alone.", "Wavevectors q are in the reciprocal axes of the conventional cell.", "The remaining notes are on the crystal's structure and ground state.", "In our tests on oxides, the gap in r²SCAN with a U missed measured ones by 0.5 eV on average, and was about as often too wide as too narrow.", "r²SCAN+U can choose the wrong magnetic order, or give one to a crystal that really has none.", "With a U, an order of the d orbitals can distort a crystal far more than it really does."], "structure": {"origin_choice": 2, "cell": {"a": 7.503, "b": 7.689, "c": 12.447}, "sites": [["V", "16c", 0, 0, 0], ["Si", "8b", 0.125, 0.125, 0.625], ["O", "8a", 0.125, 0.125, 0.125], ["O", "32h", 0.003, 0.0004, 0.3042]], "relaxed_in": "r²SCAN+U (U = 1 eV on V)", "starting_structure": "a calculated one from the Alexandria database"}, "values": {"conductivity_W_per_m_K": 13, "conductivity_by_axis_W_per_m_K": {"a": 17, "b": 16, "c": 6.7}, "isotopically_pure_conductivity_W_per_m_K": 13, "conductivity_in_100_nm_grains_W_per_m_K": 9.7, "lattice_thermal_diffusivity_mm2_per_s": 5.2, "isochoric_heat_capacity_MJ_per_m3_K": 2.53, "heat_carriers": {"median_free_path_nm": 19, "median_speed_km_per_s": 4.0, "median_lifetime_ps": 4.5, "percent_of_heat_capacity_that_carries_half_the_heat": 2.7}, "heat_carriers_along_the_best_direction": {"median_speed_km_per_s": 3.3, "median_lifetime_ps": 4.2, "percent_of_heat_capacity_that_carries_half_the_heat": 1.9}, "heat_carriers_along_the_worst_direction": {"median_speed_km_per_s": 2.8, "median_lifetime_ps": 8.4, "percent_of_heat_capacity_that_carries_half_the_heat": 0.53}, "frequency_below_which_heat_is_carried_cm-1": {"50%": 124, "90%": 257}, "percent_of_heat_by_frequency_cm-1": {"0 to 50": 14, "50 to 100": 24, "100 to 150": 23, "150 to 200": 17, "200 to 250": 11, "250 to 300": 5, "300 to 350": 2, "over 350": 4}, "percent_of_heat_by_branch": {"1": 17, "2": 26, "3": 15, "4": 5, "5": 5, "6": 5, "7 to 48": 27}, "modes_that_carry_the_most_heat": [{"branch": 2, "at": "q = (1/7, 0, 0)", "equivalent_wavevectors": 2, "frequency_cm-1": 33, "speed_km_per_s": 5.1, "lifetime_ps": 110, "percent_of_heat": 3.2}, {"branch": 2, "at": "q = (0, 1/5, 0)", "equivalent_wavevectors": 2, "frequency_cm-1": 45, "speed_km_per_s": 5.0, "lifetime_ps": 54, "percent_of_heat": 2.5}, {"branch": 3, "at": "q = (1/7, 1/5, 0)", "equivalent_wavevectors": 4, "frequency_cm-1": 100, "speed_km_per_s": 8.9, "lifetime_ps": 11, "percent_of_heat": 2.5}, {"branch": 3, "at": "q = (1/7, 0, 0)", "equivalent_wavevectors": 2, "frequency_cm-1": 61, "speed_km_per_s": 9.4, "lifetime_ps": 19, "percent_of_heat": 1.9}, {"branch": 2, "at": "q = (1/7, 1/5, 1/3)", "equivalent_wavevectors": 8, "frequency_cm-1": 63, "speed_km_per_s": 4.0, "lifetime_ps": 20, "percent_of_heat": 1.7}, {"branch": 3, "at": "q = (0, 1/5, 0)", "equivalent_wavevectors": 2, "frequency_cm-1": 76, "speed_km_per_s": 8.5, "lifetime_ps": 12, "percent_of_heat": 1.6}, {"branch": 2, "at": "q = (1/7, 0, 1/3)", "equivalent_wavevectors": 4, "frequency_cm-1": 50, "speed_km_per_s": 4.8, "lifetime_ps": 24, "percent_of_heat": 1.6}, {"branch": 3, "at": "q = (0, 0, 1/3)", "equivalent_wavevectors": 2, "frequency_cm-1": 71, "speed_km_per_s": 7.8, "lifetime_ps": 13, "percent_of_heat": 1.4}], "heat_capacity_weighted_anharmonic_linewidth_percent_of_frequency": 1.4, "cubic_forces_at_classical_thermal_displacements_percent_of_harmonic": 14, "four_phonon_percent_of_heat_carrying_phonons_scattering": 7, "tunnelling_percent_of_conductivity": 7}, "ground_state": {"method": "r²SCAN+U", "program": "dft", "energy_above_hull_meV_per_atom": 0, "magnetic_order": "antiferromagnetic"}, "notes_on_the_results": {"notes": ["The conductivity would be 8% higher without four-phonon scattering, and 1% higher in the relaxation-time approximation.", "Our own correction for the longest sound waves, which phono3py's mesh samples poorly, gives 10% of the conductivity.", "A separate calculation of its harmonic spectrum, by frozen waves, found no imaginary mode at its own wavevectors.", "The remaining notes are on the crystal's structure and ground state.", "The crystal's relaxation began in space group I4_1/amd with 16 atoms in the primitive cell, and didn't keep that symmetry."]}, "run_times": {"this_property": ["Drawing of randomly displaced supercells: 2 s on 4 vCPUs (AMD EPYC).", "r²SCAN+U single point, 90 runs (spin-polarised): from 19 s (48 atoms, 9 k-points) to 4.9 min (80 atoms, 9 k-points) on 16 vCPUs, summing to 2.3 h.", "PBEsol+U single point, 4 runs (16 atoms, spin-polarised): from 7 s (32 k-points, light settings) to 13 s (75 k-points) on 4 vCPUs (AMD EPYC), summing to 40 s.", "PBEsol+U single point (16 atoms, 200 k-points, spin-polarised): 12 s on 16 vCPUs (AMD EPYC).", "PBEsol+U search for the lowest filling of the orbitals, 2 runs (16 atoms, 16 k-points, spin-polarised, light settings): 6 to 31 s each on 4 vCPUs (AMD EPYC).", "PBEsol+U relaxation (16 atoms, 75 k-points, spin-polarised, 6 steps): 11 s on 16 vCPUs (AMD EPYC).", "PBEsol+U single point with band energies, 2 runs (16 atoms, 200 k-points, spin-polarised): 12 s (bands at 10 k-points) and 17 s (bands at 92 k-points) on 16 vCPUs (AMD EPYC).", "PBEsol+U DFPT permittivity and Born charges with their ground state (16 atoms, 128 k-points, 128-point k-mesh for the field's response in a reduced basis, spin-polarised): 3.2 min on 16 vCPUs (AMD EPYC).", "phono3py and FourPhonon, phonon Boltzmann transport with three-phonon scattering and randomly sampled four-phonon processes, after a fit of force constants to given forces (16 atoms, 420 three-phonon q-points): 6.1 min on 16 vCPUs (AMD EPYC).", "Together these used 40 vCPU-hours."]}}